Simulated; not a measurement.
{"material": "Fdd2 PdF₄(110) on P2₁/m V₂O₅(001)", "family": "junctions of semiconductors and insulators", "design": {"substrate": "V2O5", "film": "PdF4", "fit": 1}, "method": "One abrupt interface between two stoichiometric slabs in vacuum, at 0 K, with the film strained to the substrate. Indices are on the axes of each space group's standard setting. Each crystal was relaxed beforehand in r²SCAN+rVV10 in VASP. The learned potential PET-MAD ranked its faces and endings, and with D3 chose the arrangement, and but for magnetic metals and some other magnets set the film's thinning and inner displacements and each slab's far face, which DFT holds as they are. r²SCAN+rVV10 in our DFT code (PAW, 480 eV, dipole correction) relaxed up to 6 Å on each side of the interface, and the same atoms of each slab alone, for up to three pairs of endings. The values are those of the pair with the highest work of separation less the cost of its two cuts, which is the potential's less what the bare slabs gain in DFT. Band edges are those of the unstrained bulk crystals in HSE06, plus any spin–orbit shift from r²SCAN in VASP, lined up by the atoms' potentials in each slab's middle, and followed to the interface along any field there.", "check_against_measurements": {"summary": "The valence offsets were compared with published measurements on 103 pairs, whatever face was measured, and the conduction offsets on 40, many of them derived from measured gaps. They were 0.91 and 0.93 eV off (root mean square). Half of the valence offsets were within 0.38 eV, but 19 missed by over 1 eV, and the worst by 3.9 eV. Sorted afterwards, those with a face that is said to be made neutral by a partly filled plane, or with a warning of a field, did no better than predicting no change, and those with a gap of over 6 eV were about 1.2 eV off. The work and the dipole are unchecked. About a fifth of the library was added after this comparison: most of its magnets, ordered alloys and semimetals, every crystal of over 24 atoms, and those with Pr, Nd or a noble gas.", "properties": {"valence offset": {"bar": "missed, with a mean error in a change of 0.92 eV, against a bar of 0.35 and 1.76 for predicting no change", "least_change_taken_as_resolved": "0.95 eV"}, "conduction offset": {"bar": "missed, with a mean error in a change of 0.70 eV, against a bar of 0.35 and 1.42 for predicting no change", "least_change_taken_as_resolved": "0.95 eV"}}}, "warnings": ["Nothing tests how far the two crystals would react in time, or whether this interface could be grown. Other faces, endings or oxygen contents can give very different values."], "caution": "Some of these results are doubtful; see the notes after them.", "substrate": {"formula": "V2O5", "space_group": "P2_1/m", "lattice_lengths_A": [6.248, 3.549, 6.996], "face": "(001)", "cells_in_the_ending": 1, "outer_planes_before_relaxing": "O, VO at 1.5 Å, O₂ at 2.2 Å, V at 2.8 Å", "on_the_relaxed_bare_face": "each element's outermost atom lies at a depth of 0.0 Å for O and 1.5 Å for V", "hse06_gap_eV": 2.83, "r2scan_rvv10_gap_without_spin_orbit_coupling_eV": 1.75, "spin_orbit_coupling_included": false, "bare_ionisation_energy_eV": 9.77, "bare_electron_affinity_eV": 6.94}, "film": {"formula": "PdF4", "space_group": "Fdd2", "lattice_lengths_A": [9.1, 9.437, 5.586], "face": "(110)", "cells_in_the_ending": 1, "outer_planes_before_relaxing": "F, F at 0.6 Å, Pd₂F₂ at 1.8 Å, F₂ at 2.1 Å (the cut goes through a plane of F₂, and leaves it partly filled, with F)", "on_the_relaxed_bare_face": "each element's outermost atom lies at a depth of 0.0 Å for F and 1.8 Å for Pd", "note": "The lattice lengths are the unstrained crystal's, and the bare levels the strained film's.", "hse06_gap_eV": 2.96, "r2scan_rvv10_gap_without_spin_orbit_coupling_eV": 1.27, "spin_orbit_coupling_included": true, "bare_ionisation_energy_eV": 11.08, "bare_electron_affinity_eV": 8.13}, "fit": "2 cells of PdF₄(110) on 3 of V₂O₅(001), with [1-10] along [100], in 66.5 Å² and 266 atoms; the film is strained by −4.7% and −4.7% in the plane and +3.0% along its normal", "values": {"valence_offset_eV": -1.05, "conduction_offset_eV": -0.93, "work_of_separation_J_per_m2": 0.14, "shortest_distance_across_A": 2.38, "interface_dipole_eV": 0.27, "alignment": "staggered (type II), with the lower conduction edge in PdF₄ and the higher valence edge in V₂O₅"}, "standard_errors": {}, "definitions": {"valence_offset_eV": "The film's valence edge less the substrate's.", "conduction_offset_eV": "The film's conduction edge less the substrate's.", "work_of_separation_J_per_m2": "The energy to part the interface into two relaxed slabs, with the film still strained.", "shortest_distance_across_A": "The shortest distance between an atom of the substrate and one of the film.", "interface_dipole_eV": "How far joining raises the film's levels against the substrate's, from where a common vacuum level puts them."}, "search": ["the learned potential PET-MAD, with D3's dispersion, relaxed 32 placings, and has a work of separation of 0.24 J/m² for this one", "V₂O₅ ends, before relaxing and in one cell of its face, in O, VO at 1.5 Å, O₂ at 2.2 Å, V at 2.8 Å", "PdF₄ ends, before relaxing and in one cell of its face, in F, F at 0.6 Å, Pd₂F₂ at 1.8 Å, F₂ at 2.1 Å (the cut goes through a plane of F₂, and leaves it partly filled, with F)"], "other_endings": [], "bonding": "shortest distance across 2.38 Å (F–O, the film's atom first); contacts within 1.17 times their covalent radii and 0.7 Å of both atoms' shortest: none", "structure": {"cell_A": [[0.0, 6.248, 0.0], [-10.647, 0.0, 0.0], [0.0, 0.0, 60.48]], "symbols": "O O V O O V O O V O O V O O O O V O O V O O V O O V O O O O V O O V O O V O O V O O O O V O O V O O V O O V O O O O V O O V O O V O O V O O O O V O O V O O V O O V O O O O V O O V O O V O O V O O O O V O O V O O V O O V O O O O V O O V O O V O O V O O F F F F Pd Pd F F F F F F F F Pd Pd F F F F F F F F Pd Pd F F F F F F F F Pd Pd F F F F F F F F Pd Pd F F F F F F F F Pd Pd F F F F F F F F Pd Pd F F F F F F F F Pd Pd F F F F F F F F Pd Pd F F F F F F F F Pd Pd F F F F F F F F Pd Pd F F F F F F F F Pd Pd F F F F F F F F Pd Pd F F F F F F F F Pd Pd F F F F", "substrate_atoms": 126, "positions_from_the_learned_potential_A": [[-4.43, 1.88, 6.99], [-4.44, 5.88, 8.37], [-4.43, 1.48, 8.5], [-6.21, 1.51, 9.11], [-4.44, 3.38, 9.24], [-4.44, 4.91, 9.79], [-6.21, 5.21, 10.26], [-4.44, 0.82, 10.74], [-6.21, 1.13, 11.18], [-6.21, 2.66, 11.71], [-4.44, 4.53, 11.88], [-6.21, 4.57, 12.49], [-6.21, 0.15, 12.61], [-4.44, 1.95, 13.98], [-6.21, 4.15, 13.99], [-4.44, 5.95, 15.37], [-4.44, 1.55, 15.51], [-6.21, 1.56, 16.11], [-4.44, 3.43, 16.26], [-4.44, 4.97, 16.79], [-6.21, 5.29, 17.27], [-4.44, 0.85, 17.71], [-6.21, 1.16, 18.18], [-6.21, 2.71, 18.71], [-4.44, 4.58, 18.87], [-6.21, 4.58, 19.47], [-6.21, 0.19, 19.61], [-4.44, 1.99, 20.98], [-6.21, 4.18, 20.99], [-4.42, 6.01, 22.36], [-4.43, 1.59, 22.49], [-6.21, 1.64, 23.09], [-4.43, 3.51, 23.26], [-4.43, 5.03, 23.8], [-6.21, 5.35, 24.21], [-4.43, 0.96, 24.72], [-6.21, 1.27, 25.18], [-6.21, 2.8, 25.73], [-4.43, 4.66, 25.87], [-6.22, 4.69, 26.45], [-6.22, 0.3, 26.58], [-6.3, 4.32, 27.95], [-0.88, 1.88, 6.99], [-0.89, 5.88, 8.37], [-0.89, 1.48, 8.5], [-2.66, 1.51, 9.11], [-0.89, 3.38, 9.24], [-0.89, 4.91, 9.79], [-2.66, 5.21, 10.26], [-0.89, 0.82, 10.74], [-2.67, 1.13, 11.18], [-2.66, 2.66, 11.71], [-0.89, 4.53, 11.88], [-2.66, 4.57, 12.49], [-2.66, 0.15, 12.61], [-0.89, 1.95, 13.98], [-2.66, 4.15, 13.99], [-0.89, 5.95, 15.37], [-0.89, 1.55, 15.51], [-2.66, 1.56, 16.11], [-0.89, 3.43, 16.26], [-0.89, 4.97, 16.79], [-2.66, 5.29, 17.27], [-0.89, 0.85, 17.71], [-2.66, 1.16, 18.18], [-2.66, 2.71, 18.71], [-0.89, 4.58, 18.87], [-2.66, 4.58, 19.47], [-2.66, 0.19, 19.61], [-0.89, 1.99, 20.98], [-2.66, 4.18, 20.99], [-0.89, 6.01, 22.36], [-0.89, 1.59, 22.49], [-2.66, 1.64, 23.09], [-0.89, 3.51, 23.27], [-0.89, 5.03, 23.8], [-2.66, 5.35, 24.25], [-0.89, 0.95, 24.72], [-2.66, 1.24, 25.2], [-2.66, 2.78, 25.74], [-0.88, 4.66, 25.9], [-2.66, 4.66, 26.49], [-2.66, 0.28, 26.62], [-2.7, 4.24, 27.98], [-7.98, 1.88, 6.99], [-7.99, 5.88, 8.37], [-7.98, 1.48, 8.5], [-9.76, 1.51, 9.11], [-7.99, 3.38, 9.24], [-7.99, 4.91, 9.79], [-9.76, 5.21, 10.26], [-7.99, 0.82, 10.74], [-9.76, 1.13, 11.18], [-9.76, 2.66, 11.71], [-7.99, 4.53, 11.88], [-9.76, 4.57, 12.49], [-9.76, 0.15, 12.61], [-7.99, 1.95, 13.98], [-9.76, 4.15, 13.99], [-7.99, 5.95, 15.37], [-7.99, 1.55, 15.51], [-9.76, 1.56, 16.11], [-7.99, 3.43, 16.26], [-7.99, 4.97, 16.79], [-9.76, 5.29, 17.27], [-7.99, 0.85, 17.71], [-9.76, 1.16, 18.18], [-9.76, 2.71, 18.71], [-7.99, 4.58, 18.87], [-9.76, 4.58, 19.47], [-9.76, 0.19, 19.61], [-7.99, 1.99, 20.98], [-9.76, 4.18, 20.99], [-7.99, 6.02, 22.35], [-7.99, 1.59, 22.49], [-9.76, 1.64, 23.09], [-7.99, 3.5, 23.25], [-7.98, 5.03, 23.78], [-9.76, 5.35, 24.23], [-7.98, 0.97, 24.7], [-9.76, 1.25, 25.18], [-9.76, 2.79, 25.72], [-7.98, 4.67, 25.81], [-9.73, 4.68, 26.46], [-9.74, 0.28, 26.6], [-9.6, 4.25, 27.95], [-5.07, 5.87, 53.49], [-5.5, 3.13, 53.12], [-9.05, 1.2, 51.93], [-6.54, 1.09, 51.85], [-10.31, 6.13, 51.67], [-6.5, 2.99, 51.58], [-6.51, 4.89, 51.36], [-9.02, 4.82, 51.49], [-5.15, 2.82, 50.33], [-7.81, 2.83, 50.08], [-5.12, 0.17, 49.67], [-7.86, 0.18, 49.52], [-6.41, 4.44, 48.45], [-9.19, 4.38, 48.46], [-7.68, 3.14, 48.18], [-9.13, 0.02, 48.19], [-9.21, 1.91, 47.93], [-6.42, 1.82, 47.94], [-7.93, 6.11, 46.79], [-5.18, 6.12, 46.74], [-7.85, 3.43, 46.26], [-5.27, 3.44, 46.22], [-9.15, 1.52, 45.05], [-6.55, 1.38, 45.06], [-10.36, 0.15, 44.81], [-6.46, 3.27, 44.82], [-6.55, 5.16, 44.57], [-9.14, 5.03, 44.58], [-5.27, 3.1, 43.41], [-7.84, 3.11, 43.37], [-5.18, 0.42, 42.88], [-7.93, 0.43, 42.85], [-6.49, 4.76, 41.68], [-9.21, 4.62, 41.68], [-7.7, 3.38, 41.44], [-9.12, 0.26, 41.44], [-9.21, 2.15, 41.2], [-6.48, 2.02, 41.2], [-7.93, 0.09, 40.04], [-5.18, 0.1, 40.0], [-7.85, 3.66, 39.51], [-5.27, 3.67, 39.47], [-9.15, 1.75, 38.31], [-6.55, 1.61, 38.31], [-10.36, 0.37, 38.07], [-6.46, 3.5, 38.07], [-6.55, 5.39, 37.82], [-9.14, 5.25, 37.83], [-5.27, 3.33, 36.67], [-7.84, 3.34, 36.62], [-5.18, 0.65, 36.14], [-7.93, 0.66, 36.1], [-6.37, 4.96, 34.94], [-9.18, 4.91, 34.85], [-7.64, 3.65, 34.72], [-9.12, 0.58, 34.67], [-9.19, 2.47, 34.47], [-6.36, 2.34, 34.48], [-7.83, 0.46, 33.36], [-4.96, 6.13, 33.12], [-7.67, 3.84, 32.82], [-5.03, 3.3, 32.04], [-8.71, 2.56, 30.81], [-6.48, 1.01, 31.51], [-10.26, 1.3, 31.08], [-6.68, 2.97, 31.27], [-6.56, 4.86, 30.83], [-9.02, 6.2, 30.82], [-5.91, 2.52, 29.65], [-5.03, 0.02, 29.23], [-10.39, 5.87, 53.49], [-0.18, 3.13, 53.12], [-3.72, 1.2, 51.93], [-1.22, 1.09, 51.85], [-4.98, 6.13, 51.67], [-1.18, 2.99, 51.58], [-1.18, 4.89, 51.36], [-3.7, 4.82, 51.49], [-10.47, 2.82, 50.33], [-2.48, 2.83, 50.08], [-10.45, 0.17, 49.67], [-2.54, 0.18, 49.52], [-1.08, 4.44, 48.45], [-3.87, 4.38, 48.46], [-2.36, 3.14, 48.18], [-3.8, 0.02, 48.19], [-3.89, 1.91, 47.93], [-1.09, 1.82, 47.94], [-2.6, 6.11, 46.79], [-10.51, 6.12, 46.74], [-2.52, 3.43, 46.26], [-10.59, 3.44, 46.22], [-3.82, 1.52, 45.05], [-1.22, 1.38, 45.06], [-5.03, 0.15, 44.81], [-1.14, 3.27, 44.82], [-1.23, 5.16, 44.57], [-3.82, 5.03, 44.58], [-10.59, 3.1, 43.41], [-2.52, 3.11, 43.37], [-10.51, 0.42, 42.88], [-2.61, 0.43, 42.85], [-1.16, 4.76, 41.68], [-3.88, 4.62, 41.68], [-2.37, 3.38, 41.44], [-3.8, 0.26, 41.44], [-3.89, 2.15, 41.2], [-1.16, 2.02, 41.2], [-2.6, 0.09, 40.04], [-10.51, 0.1, 40.0], [-2.52, 3.66, 39.51], [-10.59, 3.67, 39.47], [-3.82, 1.75, 38.31], [-1.22, 1.61, 38.31], [-5.03, 0.37, 38.07], [-1.14, 3.5, 38.07], [-1.23, 5.39, 37.82], [-3.82, 5.25, 37.83], [-10.59, 3.33, 36.67], [-2.52, 3.34, 36.62], [-10.51, 0.65, 36.14], [-2.61, 0.66, 36.1], [-1.1, 4.95, 34.96], [-3.88, 4.81, 35.06], [-2.36, 3.62, 34.72], [-3.79, 0.43, 34.68], [-3.84, 2.33, 34.35], [-1.04, 2.39, 34.34], [-2.45, 0.32, 33.41], [-10.34, 0.72, 33.07], [-2.56, 4.04, 32.86], [-10.42, 4.26, 32.15], [-3.66, 1.24, 31.13], [-1.3, 2.55, 31.18], [-4.9, 6.12, 31.08], [-1.4, 4.48, 31.28], [-1.25, 0.18, 31.21], [-3.38, 4.89, 30.61], [-0.56, 4.62, 29.64], [-10.46, 1.5, 29.25]], "relaxed_positions_A": [[-4.43, 1.88, 6.99], [-4.44, 5.88, 8.37], [-4.43, 1.48, 8.5], [-6.21, 1.51, 9.11], [-4.44, 3.38, 9.24], [-4.44, 4.91, 9.79], [-6.21, 5.21, 10.26], [-4.44, 0.82, 10.74], [-6.21, 1.13, 11.18], [-6.21, 2.66, 11.71], [-4.44, 4.53, 11.88], [-6.21, 4.57, 12.49], [-6.21, 0.15, 12.61], [-4.44, 1.95, 13.98], [-6.21, 4.15, 13.99], [-4.44, 5.95, 15.37], [-4.44, 1.55, 15.51], [-6.21, 1.56, 16.11], [-4.44, 3.43, 16.26], [-4.44, 4.97, 16.79], [-6.21, 5.29, 17.27], [-4.44, 0.85, 17.71], [-6.21, 1.16, 18.18], [-6.21, 2.71, 18.71], [-4.44, 4.58, 18.87], [-6.21, 4.58, 19.47], [-6.21, 0.19, 19.61], [-4.44, 1.99, 20.98], [-6.21, 4.18, 20.99], [-4.42, 6.0, 22.36], [-4.43, 1.6, 22.49], [-6.21, 1.62, 23.09], [-4.43, 3.49, 23.25], [-4.43, 5.03, 23.78], [-6.21, 5.35, 24.23], [-4.43, 0.92, 24.7], [-6.21, 1.24, 25.16], [-6.21, 2.78, 25.7], [-4.44, 4.64, 25.86], [-6.22, 4.68, 26.44], [-6.22, 0.28, 26.59], [-6.31, 4.28, 27.93], [-0.88, 1.88, 6.99], [-0.89, 5.88, 8.37], [-0.89, 1.48, 8.5], [-2.66, 1.51, 9.11], [-0.89, 3.38, 9.24], [-0.89, 4.91, 9.79], [-2.66, 5.21, 10.26], [-0.89, 0.82, 10.74], [-2.67, 1.13, 11.18], [-2.66, 2.66, 11.71], [-0.89, 4.53, 11.88], [-2.66, 4.57, 12.49], [-2.66, 0.15, 12.61], [-0.89, 1.95, 13.98], [-2.66, 4.15, 13.99], [-0.89, 5.95, 15.37], [-0.89, 1.55, 15.51], [-2.66, 1.56, 16.11], [-0.89, 3.43, 16.26], [-0.89, 4.97, 16.79], [-2.66, 5.29, 17.27], [-0.89, 0.85, 17.71], [-2.66, 1.16, 18.18], [-2.66, 2.71, 18.71], [-0.89, 4.58, 18.87], [-2.66, 4.58, 19.47], [-2.66, 0.19, 19.61], [-0.89, 1.99, 20.98], [-2.66, 4.18, 20.99], [-0.89, 6.0, 22.36], [-0.89, 1.6, 22.49], [-2.66, 1.62, 23.1], [-0.89, 3.49, 23.26], [-0.89, 5.03, 23.79], [-2.66, 5.34, 24.26], [-0.89, 0.92, 24.71], [-2.66, 1.22, 25.19], [-2.66, 2.76, 25.72], [-0.88, 4.64, 25.89], [-2.66, 4.65, 26.48], [-2.66, 0.26, 26.61], [-2.7, 4.22, 27.98], [-7.98, 1.88, 6.99], [-7.99, 5.88, 8.37], [-7.98, 1.48, 8.5], [-9.76, 1.51, 9.11], [-7.99, 3.38, 9.24], [-7.99, 4.91, 9.79], [-9.76, 5.21, 10.26], [-7.99, 0.82, 10.74], [-9.76, 1.13, 11.18], [-9.76, 2.66, 11.71], [-7.99, 4.53, 11.88], [-9.76, 4.57, 12.49], [-9.76, 0.15, 12.61], [-7.99, 1.95, 13.98], [-9.76, 4.15, 13.99], [-7.99, 5.95, 15.37], [-7.99, 1.55, 15.51], [-9.76, 1.56, 16.11], [-7.99, 3.43, 16.26], [-7.99, 4.97, 16.79], [-9.76, 5.29, 17.27], [-7.99, 0.85, 17.71], [-9.76, 1.16, 18.18], [-9.76, 2.71, 18.71], [-7.99, 4.58, 18.87], [-9.76, 4.58, 19.47], [-9.76, 0.19, 19.61], [-7.99, 1.99, 20.98], [-9.76, 4.18, 20.99], [-7.99, 6.01, 22.34], [-7.99, 1.6, 22.49], [-9.76, 1.62, 23.09], [-7.99, 3.49, 23.24], [-7.98, 5.03, 23.77], [-9.76, 5.34, 24.24], [-7.98, 0.93, 24.69], [-9.76, 1.23, 25.17], [-9.76, 2.76, 25.71], [-7.98, 4.65, 25.8], [-9.74, 4.66, 26.45], [-9.74, 0.26, 26.6], [-9.61, 4.22, 27.94], [-5.05, 5.87, 53.5], [-5.49, 3.13, 53.13], [-9.03, 1.2, 51.95], [-6.53, 1.09, 51.87], [-10.29, 6.12, 51.68], [-6.48, 2.99, 51.6], [-6.49, 4.89, 51.37], [-9.01, 4.81, 51.51], [-5.14, 2.82, 50.35], [-7.79, 2.82, 50.1], [-5.11, 0.17, 49.69], [-7.85, 0.17, 49.54], [-6.39, 4.44, 48.47], [-9.18, 4.37, 48.48], [-7.67, 3.13, 48.19], [-9.11, 0.02, 48.21], [-9.2, 1.91, 47.95], [-6.4, 1.82, 47.96], [-7.91, 6.1, 46.8], [-5.17, 6.12, 46.76], [-7.83, 3.42, 46.27], [-5.25, 3.44, 46.23], [-9.13, 1.51, 45.07], [-6.53, 1.38, 45.07], [-10.34, 0.14, 44.83], [-6.45, 3.27, 44.83], [-6.54, 5.16, 44.59], [-9.13, 5.02, 44.59], [-5.25, 3.09, 43.43], [-7.83, 3.1, 43.39], [-5.17, 0.41, 42.9], [-7.92, 0.43, 42.86], [-6.47, 4.75, 41.69], [-9.19, 4.62, 41.7], [-7.68, 3.38, 41.46], [-9.11, 0.26, 41.46], [-9.2, 2.15, 41.21], [-6.47, 2.01, 41.22], [-7.91, 0.08, 40.06], [-5.17, 0.09, 40.01], [-7.83, 3.65, 39.53], [-5.25, 3.67, 39.49], [-9.13, 1.74, 38.32], [-6.53, 1.61, 38.33], [-10.34, 0.37, 38.09], [-6.45, 3.5, 38.09], [-6.54, 5.38, 37.84], [-9.13, 5.25, 37.85], [-5.25, 3.32, 36.68], [-7.83, 3.33, 36.64], [-5.17, 0.64, 36.16], [-7.92, 0.66, 36.12], [-6.37, 4.95, 34.94], [-9.17, 4.9, 34.89], [-7.64, 3.64, 34.74], [-9.11, 0.56, 34.7], [-9.18, 2.46, 34.5], [-6.36, 2.33, 34.49], [-7.84, 0.44, 33.38], [-4.97, 6.14, 33.16], [-7.66, 3.84, 32.84], [-5.03, 3.32, 32.06], [-8.74, 2.52, 30.9], [-6.48, 1.01, 31.57], [-10.27, 1.27, 31.13], [-6.67, 2.96, 31.3], [-6.58, 4.84, 30.86], [-9.05, 6.17, 30.87], [-5.89, 2.49, 29.71], [-5.05, -0.01, 29.29], [-10.38, 5.87, 53.5], [-0.17, 3.13, 53.13], [-3.71, 1.2, 51.95], [-1.21, 1.09, 51.87], [-4.97, 6.12, 51.68], [-1.16, 2.99, 51.6], [-1.17, 4.89, 51.37], [-3.68, 4.81, 51.51], [-10.46, 2.82, 50.35], [-2.47, 2.82, 50.1], [-10.43, 0.17, 49.69], [-2.52, 0.17, 49.54], [-1.07, 4.44, 48.47], [-3.86, 4.37, 48.48], [-2.34, 3.13, 48.19], [-3.79, 0.02, 48.21], [-3.87, 1.91, 47.95], [-1.08, 1.82, 47.96], [-2.59, 6.1, 46.8], [-10.49, 6.12, 46.76], [-2.51, 3.42, 46.27], [-10.58, 3.44, 46.23], [-3.81, 1.51, 45.07], [-1.21, 1.38, 45.07], [-5.02, 0.14, 44.83], [-1.12, 3.27, 44.83], [-1.21, 5.16, 44.59], [-3.81, 5.02, 44.59], [-10.58, 3.09, 43.43], [-2.51, 3.1, 43.39], [-10.49, 0.41, 42.9], [-2.59, 0.43, 42.86], [-1.15, 4.75, 41.69], [-3.87, 4.62, 41.7], [-2.36, 3.38, 41.46], [-3.78, 0.26, 41.46], [-3.88, 2.15, 41.21], [-1.15, 2.01, 41.22], [-2.59, 0.08, 40.06], [-10.49, 0.09, 40.01], [-2.51, 3.65, 39.53], [-10.58, 3.67, 39.49], [-3.81, 1.74, 38.32], [-1.21, 1.61, 38.33], [-5.02, 0.37, 38.09], [-1.12, 3.5, 38.09], [-1.21, 5.38, 37.84], [-3.81, 5.25, 37.85], [-10.58, 3.32, 36.68], [-2.51, 3.33, 36.64], [-10.49, 0.64, 36.16], [-2.59, 0.66, 36.12], [-1.09, 4.94, 34.96], [-3.86, 4.8, 35.09], [-2.35, 3.61, 34.74], [-3.78, 0.42, 34.71], [-3.82, 2.31, 34.38], [-1.04, 2.37, 34.36], [-2.46, 0.28, 33.42], [-10.34, 0.69, 33.11], [-2.56, 4.01, 32.88], [-10.43, 4.24, 32.16], [-3.69, 1.24, 31.17], [-1.31, 2.55, 31.2], [-4.91, 6.11, 31.13], [-1.4, 4.47, 31.31], [-1.26, 0.17, 31.26], [-3.41, 4.9, 30.66], [-0.52, 4.62, 29.7], [-10.48, 1.5, 29.31]], "largest_force_eV_per_A": 0.077}, "notes_on_the_results": {"warnings": ["Alone, the slab of PdF₄ has states deep in its gap, as a face that isn't fully reconstructed does. Its bare levels, the dipole and the work may therefore be far from a real surface's, and so may the line-up where the crystals hardly bond.", "The joined cell has rearranged, moving an atom of F in PdF₄ by 1.3 Å, and another search could end elsewhere.", "Alone, the slab of PdF₄ has rearranged, moving an atom of F by 1.3 Å, much as in the joined cell. Its bare levels are that slab's, and the work is measured against it.", "The calculated cell of PdF₄ differs in shape from its measured one by over 5%, so the fit and the strains may not be the real crystal's."]}, "run_times": ["structure search with the learned potential PET-MAD and D3 (266 atoms): 794 s on 16 vCPUs (Intel Xeon).", "r²SCAN+rVV10 potentials and edges of a bulk crystal in our DFT code, 2 runs (10 to 14 atoms): 6 to 9 s each on 16 vCPUs (AMD EPYC).", "HSE06 band edges of a bulk crystal in our DFT code, 2 runs (10 to 14 atoms): 11 to 19 s each on 16 vCPUs (AMD EPYC, Intel Xeon).", "r²SCAN+rVV10 relaxation of a slab in our DFT code, 3 runs (126 to 266 atoms): 66 to 1,925 s each on 16 vCPUs (AMD EPYC).", "r²SCAN+rVV10 single point of a slab in our DFT code, 3 runs (126 to 266 atoms): 44 to 750 s each on 16 vCPUs (AMD EPYC, Intel Xeon)."]}